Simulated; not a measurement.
{"formula": "ZnInGaO4", "space_group": "R3m", "property": "point defect", "of": {"defect": "Ti on Zn's site"}, "method": {"name": "HSE06 supercell at one k-point, with the atoms relaxed from where r²SCAN left them after a search in PBEsol, and corrected for its size, with r²SCAN's changes of energy in a larger supercell of 175 atoms", "program": "VASP 6.6.1, with our DFT code for the band gap and the permittivities, and pydefect 0.10.1 for the correction", "known_error": "Twelve levels of V to Ni in five semiconductors, none an oxide or halide, lay 0.2 eV too near the valence band on average and up to 0.75; those tests had no larger supercell and no relaxation in the hybrid. This method failed a later check on 3d metals on a host atom's site, though it would have passed without the cases in Ge. It missed 10 of 29 measured levels, and we allowed at most a fifth. With each missed one put at a band edge, it was off by 22% of the gap on average, and a guess of mid-gap by 22%. That leaves out 16 more, which it hadn't settled or hadn't been run for. Of the 14 in hosts other than Ge it missed 1, and was off by 9%, against that guess's 22%."}, "notes": ["Charges from +2 to 0 were calculated, in a supercell of 63 atoms whose images lie 9.9 Å apart. There, at one mean-value k-point, away from Γ, VASP relaxed eleven defect structures with PBEsol, and then, with r²SCAN, the best at each charge that the defect held. A relaxation stops, often at its first step in the second functional, once it is predicted to gain under 4 meV more in the first or 8 meV in the second, and that gain is counted. One that runs out of steps may have up to 50 meV left. The size correction (after Kumagai and Oba) uses a static permittivity of 9.4 to 13.0 by axis.", "Each charge's spin was chosen at a k-point that splits degenerate levels, and in PBEsol unless another came close there, so a higher one may be the true one. Only the nearest neighbours are listed, so longer bonds may be left out.", "The remaining notes are on the crystal's structure and ground state.", "The gap of an oxide of Zn, Cd, In or tetravalent Sn in r²SCAN is often half the real one."], "caution": "Some of these results are doubtful; see the notes after them.", "structure": {"cell": {"a": 3.311, "c": 25.764}, "sites": [["Zn", "3a", 0, 0, 0], ["In", "3a", 0, 0, 0.2157], ["Ga", "3a", 0, 0, 0.4316], ["O", "3a", 0, 0, 0.0977], ["O", "3a", 0, 0, 0.3553], ["O", "3a", 0, 0, 0.5074], ["O", "3a", 0, 0, 0.9235]], "relaxed_in": "r²SCAN", "starting_structure": "a calculated one from the Materials Project"}, "values": {"host_band_gap_eV": 3.03, "stable_charges": [2, 1, 0], "further_charges_may_be_stable": true, "transition_levels": [{"charges": "+2/+1", "above_valence_band_eV": 2.92, "below_conduction_band_eV": 0.11, "kind": "shallow donor"}, {"charges": "+1/0", "above_valence_band_eV": 3.0, "below_conduction_band_eV": 0.03, "kind": "shallow donor"}]}, "ground_state": {"method": "r²SCAN", "program": "our DFT code", "energy_above_hull_meV_per_atom": 22, "magnetic_order": "none"}, "notes_on_the_results": {"notes": ["VASP then relaxed the perfect cell and three of the defect's structures in HSE06, on the same lattice. The perfect cell's atoms moved by up to 0.02 Å, which gained 0.02 eV, and the defect's structures were given the same moves beforehand. The valence-band top is the perfect cell's highest level, moved by r²SCAN's step from its k-point to the true top. The gap of 3.03 eV is HSE06's by our DFT code on r²SCAN's structure, plus the 0.02 eV by which relaxing widened it at the cell's k-point.", "With r²SCAN, VASP also relaxed the states that are stable or nearly so in a larger supercell, of 175 atoms whose images lie 12.8 Å apart, and corrected them likewise. That changed their energies by −0.05 eV at +2 and −0.02 eV at +1. HSE06 wasn't run in that cell, and its energies at those charges are given the same changes.", "As the Fermi level rises through the gap, the defect's charge goes from +2 to +1, then 0. (+2/+1) is shallow: no deeper state of its electron was found, and a hydrogen-like model with a calculated band mass of 0.23 free-electron masses binds it by roughly 0.11 eV. (+1/0) is shallow: no deeper state of its electron was found, and a hydrogen-like model with a calculated band mass of 0.23 free-electron masses binds it by roughly 0.029 eV. No negative state was found to be stable in the gap.", "Counting from the valence-band top, the study from r²SCAN's energies, in HSE06's gap of 3.01 eV on r²SCAN's structure, has (+2/+1) shallow, about 0.11 eV from the conduction-band bottom by a hydrogen-like model; (+1/0) shallow, about 0.029 eV from the conduction-band bottom by a hydrogen-like model.", "At a charge of +2, it has 4 O at 1.85 Å, where Zn had 4 O at 1.99 Å.", "The defect's own relaxation in HSE06 gained 0.03 eV at +2 and 0.02 eV at +1.", "Where Ti has a partly filled d or f shell, its levels are less sure, since its starting structures and spins come from semilocal functionals, and a hybrid too can misplace such a shell. No run was made at a negative charge, since the search stops where PBEsol shows no level of the defect's own for more electrons, so such a state isn't ruled out.", "A shallow level's depth isn't the hybrid's own, since the model takes its mass and permittivity from the study in r²SCAN. HSE06 often makes so wide a gap too narrow, by a few tenths of an eV or, in the widest, by over 2 eV, so levels may lie further from one edge or both than is given, and one just inside the true gap may be missed.", "The functionals r²SCAN, HSE06 and DD-RSH-CAM agree that this defect can turn positive (a donor level), and that it is stable at a charge of +2, +1 and 0. A level counts here however deep it is, and needn't dope the crystal. Further charges may be stable in each. Of the levels that can be compared, (+2/+1) differs most: r²SCAN, HSE06 and DD-RSH-CAM put it 96%, 96% and 84% of the way up their gaps, and differ by 12% of the gap. In r²SCAN and HSE06 it is taken as shallow, with a hydrogen-like model's depth. Levels that aren't settled in DD-RSH-CAM are left out of this comparison, and the functionals may differ more on those. These results aren't independent: each hybrid starts from r²SCAN's structures and spins and tries no other charge, and r²SCAN takes HSE06's band edges.", "Across a series of dopants on Zn's site in this crystal, r²SCAN, HSE06 and DD-RSH-CAM mostly agree on the trend of the levels that all three give as values. Among 15 dopants, 74 pairs of those levels have the same charges and lie at least 5% of the gap apart in some functional, and all three put 62 of these pairs in the same order. That leaves out any level that one of them doesn't settle, on which they may agree less. On whether a dopant can turn positive, negative, both or neither anywhere in the gap, they agree for 13 of the 15 whose stable charges all three give."]}, "run_times": {"this_property": ["Our DFT code, r²SCAN single point (7 atoms, 121 k-points): 4 s on 4 vCPUs (AMD EPYC).", "Our DFT code, HSE06 single point with band energies (7 atoms, 121 k-points, bands at 3 k-points): 31 s on 16 vCPUs (AMD EPYC).", "Our DFT code, r²SCAN single point with band energies (7 atoms, 432 k-points, bands at 4 k-points): 5 s on 4 vCPUs (AMD EPYC).", "Our DFT code, r²SCAN DFPT Γ-point phonons, permittivity and Born charges with their ground state (7 atoms, 256 k-points, further k-points of its own for the field's response): 15 s on 16 vCPUs (AMD EPYC).", "pydefect, finite-size charge corrections, 14 runs: 2 to 4 s each on 4 vCPUs (AMD EPYC), summing to 34 s.", "Its runs, timed or not, include those on the perfect crystal, and the semilocal search for the defect's structures."]}}